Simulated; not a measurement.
{"formula": "InAl3Sb4", "space_group": "P-43m", "property": "point defect", "of": {"defect": "Sb on Al's site"}, "method": {"name": "HSE06 supercell at one k-point, with the atoms held where r²SCAN+rVV10 left them after a search in PBEsol, and corrected for its size", "program": "VASP 6.6.1, with our DFT code for the band gap and the permittivities, and pydefect 0.10.1 for the correction", "known_error": "This sort of defect wasn't checked systematically, but donors' levels deeper than 0.1 eV were 0.3 eV from measured ones on average, and anion vacancies' 0.5 eV."}, "notes": ["Charges from +2 to −2 were calculated, in a supercell of 48 atoms whose images lie 10.8 Å apart. There, at one mean-value k-point, away from Γ, VASP relaxed 14 defect structures with PBEsol, and then, with r²SCAN+rVV10, the best at each charge that the defect held. A relaxation stops, often at its first step in the second functional, once it is predicted to gain under 4 meV more in the first or 8 meV in the second, and that gain is counted. One that runs out of steps may have up to 50 meV left. The size correction (after Kumagai and Oba) uses a static permittivity of 12.5.", "Only the nearest neighbours are listed, so longer bonds may be left out.", "The remaining notes are on the crystal's structure and ground state.", "Without spin–orbit coupling, a narrow gap in r²SCAN+rVV10 of a compound of Sb, Te, Hg or Tl can be too wide as well as too narrow.", "With spin–orbit coupling a gap in r²SCAN+rVV10 is usually too narrow, so it needn't be nearer the real one than the gap without."], "structure": {"cell": {"a": 6.245}, "sites": [["In", "1a", 0, 0, 0], ["Al", "3c", 0, 0.5, 0.5], ["Sb", "4e", 0.2582, 0.2582, 0.2582]], "relaxed_in": "r²SCAN+rVV10", "starting_structure": "an ordered model of a disordered alloy, made by putting other elements into a structure from the Materials Project or the Crystallography Open Database and relaxing it with the learned potential PET-OMat"}, "values": {"host_band_gap_eV": 1.51, "stable_charges": [2, 1, 0], "transition_levels": [{"charges": "+2/+1", "above_valence_band_eV": 0.51, "below_conduction_band_eV": 0.99}, {"charges": "+1/0", "above_valence_band_eV": 0.88, "below_conduction_band_eV": 0.62}]}, "ground_state": {"method": "r²SCAN+rVV10", "program": "our DFT code", "energy_above_hull_meV_per_atom": 6, "magnetic_order": "none"}, "notes_on_the_results": {"notes": ["VASP then ran HSE06 on five of the defect's structures and on the perfect cell, with the atoms held. Those are the states that were stable in r²SCAN or might become so, and the hybrid hasn't tested any other charge. The valence-band top is the perfect cell's highest level, moved by r²SCAN's step from its k-point to the true top, and the gap of 1.5 eV is HSE06's by our DFT code. These values leave out spin–orbit coupling, which narrows the ground state's gap by 0.21 eV.", "As the Fermi level rises through the gap, the defect's charge goes from +2 to +1, then 0. (+2/+1) lies 0.51 eV above the valence-band top and 0.99 eV below the conduction-band bottom. (+1/0) lies 0.88 eV above the valence-band top and 0.62 eV below the conduction-band bottom. No negative state was found to be stable in the gap (though the crossing (0/−1) lies only 0.20 eV inside the conduction band).", "Counting from the valence-band top, the study from r²SCAN+rVV10's energies, in the same gap, has (+2/+1) at 0.40 eV; (+1/0) at 0.81 eV.", "At a charge of +2, it has 4 Sb at 2.85 Å, where Al had 4 Sb at 2.68 Å. At a charge of +1, with one unpaired electron and 81% of the atoms' spin on five Sb, it has 4 Sb at 2.90 Å, where Al had 4 Sb at 2.68 Å. At a charge of 0, it has 4 Sb at 2.95 Å, where Al had 4 Sb at 2.68 Å."]}, "run_times": {"this_property": ["Our DFT code, r²SCAN single point, 2 runs (8 atoms): 6 s (54 k-points) and 9 s (256 k-points) on 4 vCPUs (AMD EPYC).", "Our DFT code, r²SCAN single point with band energies, 3 runs (8 atoms): from 7 s (54 k-points, bands at 19 k-points) to 7 s (5×5×5 k-mesh, bands at 4 k-points) on 4 vCPUs (AMD EPYC), summing to 21 s.", "Our DFT code, HSE06 single point (8 atoms, 54 k-points): 21 s on 16 vCPUs (AMD EPYC).", "Our DFT code, r²SCAN DFPT Γ-point phonons, permittivity and Born charges with their ground state (8 atoms, 5×5×5 k-mesh, 7×7×7 k-mesh for the density and further k-points of its own for the field's response): 38 s on 16 vCPUs (AMD EPYC).", "pydefect, finite-size charge corrections, 18 runs: 2 to 3 s each on 4 vCPUs (AMD EPYC), summing to 38 s.", "Its runs, timed or not, include those on the perfect crystal, and the semilocal search for the defect's structures."]}}